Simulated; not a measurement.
{"formula": "NaNbS6", "space_group": "Cc", "property": "spontaneous polarisation and its reversal", "method": {"name": "r²SCAN, by the Berry phase along a path from a relaxed non-polar structure, at 0 K", "program": "The DFT code, with our own scripts for that structure, the path, the branch and the barrier", "known_error": "No measurement tests this route's polarisation, but those of 22 ferroelectric phases were typically 28% from the measured ones in our tests."}, "notes": ["The polarisation by this route is the change from the reference, a non-polar structure halfway to the reversed crystal, on the one branch that the Berry phase follows over 10 points of a path from there to the crystal, which are interpolated and not relaxed. It is the charge that this route carries, and one that moves other atoms, or turns whole molecules, can give another size or the opposite sign.", "The components add as vectors along the cell's oblique axes, and so aren't projections.", "The reference was relaxed with its symmetry held, and is given with its own axes, origin and order of sites.", "Of six far references that were found, DFT was given only the two that a learned potential, PET-OMat, chose after relaxing each itself. No value here is the potential's.", "References were sought only in the crystal's primitive cell. An antipolar order that needs a larger cell wasn't tried, and could lie far lower, even below the crystal.", "Beside a near reference, a far one is taken for the top of the polar well only where a firm path with a low barrier leads to it.", "The remaining notes are on the crystal's structure and ground state.", "The gap in r²SCAN is typically 20 to 30% too narrow, by our tests."], "caution": "Some of these results are doubtful; see the notes after them.", "structure": {"cell": {"a": 7.547, "b": 12.801, "c": 7.237, "beta": 97.36}, "sites": [["Na", "4a", 0, 0.1685, 0], ["Nb", "4a", 0.0086, 0.4862, 0.2526], ["S", "4a", 0.1035, 0.3618, 0.517], ["S", "4a", 0.1598, 0.3907, 0.0101], ["S", "4a", 0.2576, 0.0268, 0.4687], ["S", "4a", 0.3117, 0.1402, 0.2825], ["S", "4a", 0.3347, 0.4707, 0.1999], ["S", "4a", 0.401, 0.1943, 0.826]], "relaxed_in": "r²SCAN", "starting_structure": "a calculated one from the Materials Cloud three-dimensional crystals database, as copied in the data set Massive Atomic Diversity"}, "values": {"spontaneous_polarisation_μC_per_cm2": null, "switching_barrier_upper_bound_meV_per_atom": 314, "polar_well_depth_upper_bound_meV_per_atom": 199, "ideal_switching_field_upper_bound_MV_per_cm": null, "polarisation_by_this_route_μC_per_cm2": 16.2, "its_components_along_the_axes_μC_per_cm2": {"a": -1.1, "c": 16.0}, "quanta_between_branches_μC_per_cm2": {"a": 34.9, "c": 33.4}, "shifts_along_the_polarisation_Å": {"Na": 0.85, "Nb": 0.86, "S1": 0.22, "S2": 0.28, "S3": -0.15, "S4": -0.02, "S5": -0.67, "S6": 0.35}, "reference_band_gap_eV": 0.37, "reference_energy_above_the_crystal_meV_per_atom": 199, "reference_structure": {"space_group": "P-31c", "cell": {"a": 7.046, "c": 8.907}, "sites": [["Na", "2c", "1/3", "2/3", 0.25], ["Nb", "2b", 0, 0, 0], ["S", "12i", 0.0865, 0.3248, 0.6503]]}}, "ground_state": {"method": "r²SCAN", "program": "dft", "energy_above_hull_meV_per_atom": 0, "magnetic_order": "none"}, "notes_on_the_results": {"notes": ["Those differ slightly, which adds to the error of any difference between the runs, and can by itself fail a check.", "The polarisation is given as this route's and not as the crystal's, since a path with a barrier of over 300 meV per atom doesn't show that a field could reverse the crystal.", "The shifts of the crystal's sites run from the reference to the crystal, and are measured from the mean of the S atoms. The largest shift in any direction is 1.18 Å, of S.", "The path has a hump, 48% of the way from the crystal to the reference. It may be far smaller or absent on a better path, and another route could be easier. Without the hump, the barrier would be the reference's own height.", "No switching field is given, since the polarisation, as interpolated over 8 even steps, grows only slowly along part of the path, or falls there.", "The path has a gap at every point that was calculated.", "The search went on to far references, which take a large shear, or a shift of over 1.2 Å for some atom or 0.56 Å as a root mean square. Their paths' values are printed only for comparison, since a real crystal may well not switch by so long a route.", "A far one, in space group C2/c, lies 134 meV per atom above the crystal. It gives no firm polarisation, since it has no gap, or one under 0.15 eV, in r²SCAN (whose gaps are usually too narrow). Followed across the little gap that is left, its path gives a polarisation of 1.3 μC/cm² along [−1 0 −0.69] and a barrier of at most 595 meV per atom, which are too unsure to be given as values.", "A far one, in space group C2/c, lies 362 meV per atom above the crystal. It gives no polarisation, since it has no gap, or one under 0.15 eV, in r²SCAN (whose gaps are usually too narrow)."]}, "run_times": {"this_property": ["r²SCAN relaxation, 9 runs (16 atoms): from 5 s (120 k-points, 2 steps) to 30 s (30 k-points, 20 steps) on 16 vCPUs, summing to 2.5 min.", "r²SCAN single point with band energies, 3 runs (16 atoms): from 14 s (80 k-points, bands at 19 k-points) to 19 s (63 k-points, bands at 108 k-points) on 16 vCPUs (Intel Xeon), summing to 48 s.", "r²SCAN single point with band energies (16 atoms, 63 k-points, bands at 5 k-points): 12 s on 4 vCPUs (AMD EPYC).", "r²SCAN single point with Berry-phase polarisation, 28 runs (16 atoms, 5×5×5 k-mesh): 6 to 21 s each on 16 vCPUs, summing to 5.4 min.", "The learned potential PET-OMat, screening of polarisation-switching paths (16 atoms, 6 paths): 38 s on 4 vCPUs (AMD EPYC).", "r²SCAN single point with Berry-phase polarisation, 3 runs (16 atoms, 5×5×5 k-mesh): 47 to 69 s each on 16 vCPUs, summing to 2.9 min.", "Together these used 3.1 vCPU-hours."]}}